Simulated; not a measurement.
{"formula": "Ce2PuBr8", "space_group": "C2/m", "property": "band gap", "method": {"name": "HSE06, without phonons or spin–orbit coupling", "program": "dft", "known_error": "We have no test on such magnets, and in our tests on four magnetic dioxides of actinides HSE06 missed the measured gap by 0.3 eV on average."}, "notes": ["Whether the gap is direct is judged in the zone of the magnetic cell, which is twice as large as the crystal's primitive cell and folds its bands.", "HSE06 with spin–orbit coupling isn't set up here for magnets.", "Spin–orbit coupling, which is left out, splits a partly filled f shell, and may change this gap markedly.", "The remaining notes are on the crystal's structure and ground state.", "r²SCAN leaves the 4f electron of trivalent Ce at the Fermi level, which can make an insulator a metal. A partly filled 4f shell has several states in r²SCAN, and a calculation can end in one that is up to 0.1 eV per atom above the lowest.", "A partly filled 5f shell has several states in r²SCAN, and a calculation can end in one that is up to 0.1 eV per atom above the lowest, with another gap and another ranking of the magnetic orders.", "r²SCAN+rVV10 can give a metal moments that are too large, or that the real one lacks, and can choose the wrong order."], "caution": "The crystal's structure or ground state is in some doubt; see the notes after the results.", "structure": {"cell": {"a": 21.812, "b": 4.287, "c": 7.608, "beta": 90.3}, "sites": [["Ce", "4i", 0.3373, 0, 0.665], ["Pu", "2a", 0, 0, 0], ["Br", "4i", 0.1075, 0, 0.5494], ["Br", "4i", 0.1361, 0, 0.0401], ["Br", "4i", 0.2642, 0, 0.307], ["Br", "4i", 0.4832, 0, 0.7426]], "relaxed_in": "r²SCAN+rVV10", "starting_structure": "a calculated one from the Alexandria database"}, "values": {"band_gap_eV": 0.24, "gap_type": "direct", "least_direct_gap_eV": 0.24, "band_gap_with_spin_orbit_eV": null}, "ground_state": {"method": "r²SCAN+rVV10", "program": "dft", "energy_above_hull_meV_per_atom": 15, "band_gap_eV": 0.0, "band_gap_with_spin_orbit_eV": 0.0, "magnetic_order": "antiferromagnetic"}, "notes_on_the_results": {"notes": ["The remaining notes are on the crystal's structure and ground state.", "The ground state's moments on plutonium are the spins alone, without the orbital moments that spin–orbit coupling brings. The real moments on plutonium, and their order, may be quite different, or they may vanish.", "r²SCAN puts the filled 5f levels of plutonium too high and the empty ones too low, which can close a gap. Such salts are usually insulators, so the real crystal may well have a gap.", "Spin–orbit coupling takes the ground state's density of states at the Fermi level from 0.96 to 1.36 per eV per atom. So large a change may come from a sharp peak, and is then unreliable."]}, "run_times": {"this_property": ["HSE06 single point with band energies, with its SCF unconverged, 2 runs (22 atoms, 18 k-points, bands at 7 k-points, spin-polarised): 3.7 to 4.3 min each on 32 vCPUs (Intel Xeon).", "PBEsol+U single point, 2 runs (22 atoms, 6 k-points, spin-polarised): 68 s each on 4 vCPUs (Intel Xeon).", "PBEsol+U search for the lowest filling of the orbitals (22 atoms, 6 k-points, spin-polarised, light settings): 12 min on 4 vCPUs (Intel Xeon).", "HSE06 single point with band energies, 2 runs (22 atoms, 18 k-points, bands at 7 k-points, spin-polarised): 62 to 67 min each on 32 vCPUs (Intel Xeon).", "Together these used 74 vCPU-hours."]}}